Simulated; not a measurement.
{"formula": "C22H24N2O18", "space_group": "P-1", "property": "orbital make-up of the electronic states", "method": {"name": "r²SCAN+rVV10, with Löwdin's projections of the states", "program": "our DFT code", "known_error": "In our tests on 61 crystals, our DFT code and VASP agreed within 0.05 eV on a centre and 1 point on a share nine times in ten, but another choice of orbitals often changes a share by 10 to 60% of itself, and typically moves a centre by 0.1 eV, or by 0.3 for an early metal's d and 0.7 for a metal's p."}, "notes": ["Our DFT code projects the states on free atoms' orbitals, made orthogonal by Löwdin's method, and our own script averages over energy, so counts and shares are approximate.", "A shell's centre is the mean energy of the middle 80% of its filled states, over all its element's atoms, and its marks are the means around their 10% and 90% points. Its count includes its share of the bonds, so a formally empty shell has one too.", "What a shell has below the lowest energy that is counted, as in the 2s bands of N, O and F, is left out, so its count can be short.", "Energies are from the valence-band top, and states are counted down to −12 eV. A shell may have gaps between its marks, so its centre is a mean and needn't be a level. Weight in a distant band can pull a mark far out, and the centre too.", "The shares of the highest filled and the lowest empty state are means over any states that are degenerate with them. Those within 0.3 eV can differ, since a flatter band nearby can outweigh that state.", "The rest of the states lies in shells that aren't named, such as most elements' outer s, or in no orbital, as between the atoms.", "The remaining notes are on the crystal's structure and ground state.", "In a crystal of molecules, the gap in r²SCAN+rVV10 was typically 35 to 45% narrower than by G₀W₀ in our tests."], "values": {"filled_shells": {"C 2p": {"electrons_per_atom": 2.5, "centre_eV": -4.88, "lower_mark_eV": -9.6, "upper_mark_eV": -0.7}, "H 1s": {"electrons_per_atom": 0.5, "centre_eV": -6.18, "lower_mark_eV": -9.8, "upper_mark_eV": -2.7}, "O 2p": {"electrons_per_atom": 4.7, "centre_eV": -3.25, "lower_mark_eV": -7.7, "upper_mark_eV": -0.6}, "N 2p": {"electrons_per_atom": 3.9, "centre_eV": -6.57, "lower_mark_eV": -8.6, "upper_mark_eV": -3.4}}, "shares_within_0.3_eV_of_the_valence_band_top_percent": {"C 2p": 50, "O 2p": 48, "the rest": 1}, "shares_within_0.3_eV_of_the_conduction_band_bottom_percent": {"C 2p": 73, "O 2p": 24, "the rest": 3}, "shares_of_the_highest_filled_state_percent": {"O 2p": 50, "C 2p": 47, "N 2p": 1, "the rest": 2}, "shares_of_the_lowest_empty_state_percent": {"C 2p": 72, "O 2p": 25, "the rest": 3}}, "structure": {"cell": {"a": 7.995, "b": 8.03, "c": 9.617, "alpha": 82.9, "beta": 76.32, "gamma": 74.3}, "sites": [["C", "2i", 0.0292, 0.4802, 0.0711], ["C", "2i", 0.1422, 0.0936, 0.4187], ["C", "2i", 0.2762, 0.4657, 0.451], ["C", "2i", 0.2922, 0.9397, 0.4397], ["C", "2i", 0.3164, 0.9071, 0.5805], ["C", "2i", 0.3989, 0.8395, 0.1781], ["C", "2i", 0.4099, 0.8334, 0.3326], ["C", "2i", 0.4266, 0.3267, 0.4886], ["C", "2i", 0.4493, 0.2946, 0.6291], ["C", "2i", 0.4518, 0.7352, 0.7751], ["C", "2i", 0.4517, 0.7725, 0.6183], ["H", "2i", 0.0031, 0.741, 0.1002], ["H", "2i", 0.0812, 0.5338, 0.8404], ["H", "2i", 0.0714, 0.6453, 0.5274], ["H", "2i", 0.1341, 0.3605, 0.0702], ["H", "2i", 0.137, 0.0128, 0.2391], ["H", "2i", 0.1385, 0.5987, 0.1958], ["H", "2i", 0.1893, 0.0019, 0.9785], ["H", "2i", 0.2089, 0.6356, 0.0199], ["H", "2i", 0.226, 0.9884, 0.6623], ["H", "2i", 0.2789, 0.1337, 0.8854], ["H", "2i", 0.3591, 0.3761, 0.7109], ["H", "2i", 0.4673, 0.2033, 0.0674], ["O", "2i", 0.0742, 0.1139, 0.306], ["O", "2i", 0.0808, 0.2001, 0.5118], ["O", "2i", 0.1763, 0.0849, 0.8963], ["O", "2i", 0.1676, 0.5468, 0.5603], ["O", "2i", 0.2487, 0.8882, 0.1439], ["O", "2i", 0.2606, 0.4988, 0.3262], ["O", "2i", 0.359, 0.6448, 0.8487], ["O", "2i", 0.4542, 0.1835, 0.1769], ["O", "2i", 0.4578, 0.2122, 0.9107], ["N", "2i", 0.0994, 0.623, 0.0988]], "relaxed_in": "r²SCAN+rVV10", "starting_structure": "a measured one from the Crystallography Open Database"}, "ground_state": {"method": "r²SCAN+rVV10", "program": "our DFT code", "energy_above_hull_meV_per_atom": 124, "magnetic_order": "none"}, "run_times": {"this_property": ["Our DFT code, r²SCAN+rVV10 single point with density of states (66 atoms, 48 k-points, 336-point k-mesh for the density of states): 5.0 min on 16 vCPUs (Intel Xeon)."]}}